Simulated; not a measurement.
{"formula": "Ta3O2", "space_group": "Aem2", "property": "relaxed structure and formation energy", "method": {"name": "r²SCAN", "program": "dft", "known_error": "On oxides and halides in our tests, it missed measured formation enthalpies by 0.07 eV per atom and volumes by 1% on average. Its competing phases and elements may have used any of our builds. Put on one zero, their energies agreed within 0.13 meV per atom in nine of ten, but about one magnetic run in fifty ended in another state."}, "notes": ["A learned potential took the relaxation's first steps, and DFT finished it. No distortion of lower symmetry was looked for, except any that an order of spins or orbitals brings, so the crystal may be unstable against one.", "The values with spin–orbit coupling rest on a further run, with no atom moved. All the others leave it out.", "The hull is built from a list of measured and predicted phases of these elements, in the same method. Most of those were relaxed by a learned potential and then loosely by DFT, which in a few left the potential's cell as it was.", "In our tests the cohesive energies of 22 transition metals missed by 0.4 eV per atom on average, and a compound carries its elements' errors in proportion.", "The states at the Fermi level are averaged over about 0.1 eV.", "A label such as Ta1 counts that element's sites, in the structure's order.", "The formation energy is relative to bcc Ta and O₂ molecules.", "Our list of phases has no other structure of this formula, so none was compared."], "caution": "Some of these results are doubtful; see the notes after them.", "values": {"formation_energy_eV_per_atom": -1.666, "energy_above_hull_meV_per_atom": 85, "cohesive_energy_eV_per_atom": 7.58, "band_gap_eV": 0.0, "states_at_fermi_level_per_eV_per_atom": 0.05, "unenhanced_sommerfeld_coefficient_mJ_per_K2_per_mol_of_atoms": 0.11, "density_g_per_cm3": 13.42, "volume_Å3_per_atom": 14.23, "magnetic_order": "none", "formation_energy_with_spin_orbit_eV_per_atom": -1.665, "band_gap_with_spin_orbit_eV": 0.0, "states_at_fermi_level_with_spin_orbit_per_eV_per_atom": 0.05, "dimensions_of_bonding": 3, "is_polar": true, "nearest_neighbours_Å": {"Ta–O": 2.12, "Ta–Ta": 2.68}, "neighbours": {"Ta1": "12 Ta at 2.68 to 2.89 Å [icosahedron]", "Ta2": "2 O at 2.14 Å (148° apart) and 12 Ta at 2.76 to 3.35 Å", "Ta3": "4 O (1 at 2.12, 2 at 2.18 and 1 at 2.22 Å) and 9 Ta at 2.88 to 3.30 Å", "Ta4": "3 O (1 at 2.12, 1 at 2.22 and 1 at 2.23 Å) and 9 Ta at 2.83 to 3.28 Å", "O1": "4 Ta (1 at 2.12, 2 at 2.18 and 1 at 2.22 Å)", "O2": "4 Ta at 2.12 to 2.23 Å"}, "lowest_mixture_of_other_formulas": [{"formula": "Ta4O5", "space_group": "P4_2/nmc", "share_of_atoms": 0.72, "formation_energy_eV_per_atom": -2.428, "structure_is_by_analogy": true}, {"formula": "Ta", "space_group": "P-42_1m", "share_of_atoms": 0.28, "formation_energy_eV_per_atom": -0.01, "lies_below_the_elements_reference": true, "structure_is_from": "the Materials Project"}], "energy_above_that_mixture_meV_per_atom": 85}, "structure": {"cell": {"a": 6.854, "b": 15.529, "c": 5.346}, "sites": [["Ta", "4c", 0.0099, 0.25, 0], ["Ta", "4c", 0.3525, 0.25, 0.2763], ["Ta", "8d", 0.1146, 0.0933, 0.2586], ["Ta", "8d", 0.2926, 0.1518, 0.7396], ["O", "8d", 0.166, 0.0381, 0.8887], ["O", "8d", 0.4079, 0.1175, 0.3617]], "relaxed_in": "r²SCAN", "before_relaxation": {"source": "a calculated one from the Open Quantum Materials Database", "space_group": "Aem2", "cell": {"a": 6.881, "b": 15.58, "c": 5.351}, "sites": [["Ta", "4c", 0.0094, 0.25, 0], ["Ta", "4c", 0.353, 0.25, 0.2753], ["Ta", "8d", 0.1143, 0.0929, 0.258], ["Ta", "8d", 0.2938, 0.1521, 0.7406], ["O", "8d", 0.1671, 0.0379, 0.8883], ["O", "8d", 0.4079, 0.1168, 0.3621]]}}, "notes_on_the_results": {"notes": ["Through its 2 O, Ta2 shares corners with 6 Ta (Ta–O–Ta 83 to 87°). Through its 4 O, Ta3 shares an edge with 1 Ta, and corners with 10 Ta (Ta–O–Ta 85 to 148°). Through its 3 O, Ta4 shares corners with 9 Ta (Ta–O–Ta 83 to 148°).", "No lower state came from starting with parallel spins.", "It has no gap, as the valence and conduction bands overlap, by at least 0.35 eV.", "With spin–orbit coupling it has no gap, as the valence and conduction bands overlap by at least 0.28 eV. Without it there is none, as they overlap by at least 0.35 eV. The two overlaps come from different k-points, so a change in them needn't all be the coupling's.", "Its bands, in r²SCAN, touch or overlap only slightly, and that functional can close a real gap."]}, "run_times": {"relaxation_and_ground_state": ["The learned potential PET-MAD, first guess at the structure, which DFT may not use (20 atoms): 11 s on 4 vCPUs (Intel Xeon).", "r²SCAN single point, 4 runs (20 atoms): from 31 s (36 k-points, spin-polarised) to 93 s (144 k-points, spin-polarised, light settings) on 4 vCPUs (Intel Xeon), summing to 3.8 min.", "r²SCAN single point (20 atoms, 144 k-points, spin-polarised, light settings): 16 s on 16 vCPUs (Intel Xeon).", "r²SCAN relaxation (20 atoms, 144 k-points, 8 steps): 48 s on 16 vCPUs (Intel Xeon).", "r²SCAN single point with band energies, 2 runs (20 atoms, 160 k-points): 43 s (bands at 491 k-points) and 81 s (bands at 152 k-points) on 16 vCPUs (AMD EPYC).", "r²SCAN single point with band energies (20 atoms, 160 k-points, bands at 17 k-points): 54 s on 4 vCPUs (Intel Xeon 6975P-C).", "r²SCAN single point with density of states (20 atoms, 72 k-points, 576-point k-mesh for the density of states): 22 s on 16 vCPUs (Intel Xeon).", "r²SCAN+SOC single point with density of states (20 atoms, 72 k-points, 576-point k-mesh for the density of states): 2.4 min on 16 vCPUs (Intel Xeon).", "r²SCAN+SOC single point with band energies (20 atoms, 72 k-points, bands at 14 k-points): 32 s on 16 vCPUs (AMD EPYC).", "Together these used 2.0 vCPU-hours."]}}